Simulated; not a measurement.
{"title": "Infrared bands before and after a step. First ligand exchange, on hydroxylated α-Al₂O₃(0001), with 15.3 bridging OH per nm²: Ru(EtCp)₂ binds at O–H and loses EtCp as EtCpH", "sort": "first ligand exchange", "process": "Steps of this sort occur in a precursor's half-cycle of atomic layer deposition. These molecules and this surface are one of many combinations that were calculated for comparison, and need not be a working process.", "equation": "O–H* + Ru(EtCp)₂ → O–Ru(EtCp)* + EtCpH", "notation": "A star marks what is bound to the surface. EtCp is ethylcyclopentadienyl.", "surface": "hydroxylated α-Al₂O₃(0001), with 15.3 bridging OH per nm²", "molecules": ["Ru(EtCp)₂, bis(ethylcyclopentadienyl)ruthenium", "EtCpH, 1-ethylcyclopentadiene"], "series": [{"series": "on several surfaces: Ru(EtCp)₂ binds at X–H and loses EtCp as EtCpH", "what_changes": "the surface", "here": "hydroxylated α-Al₂O₃(0001), with 15.3 bridging OH per nm²"}, {"series": "on hydroxylated α-Al₂O₃(0001), with 15.3 bridging OH per nm²: M(EtCp)₂ binds at O–H and loses EtCp as EtCpH", "what_changes": "the central atom M", "here": "Ru"}, {"series": "on hydroxylated α-Al₂O₃(0001), with 15.3 bridging OH per nm²: RuL₂ binds at O–H and loses L as HL", "what_changes": "the ligand L", "here": "EtCp"}], "method": {"structures": "The slab was cut from the bulk crystal, with 4 Al–O₃–Al layers, of which the lowest is held. Each outer Al was replaced by three H. Its back is bare and relaxed. The cell has r²SCAN+rVV10's own lattice constants. A learned potential (or in a few steps a rule) proposed the step's product, and r²SCAN+rVV10 in our DFT code relaxed it and the surface before the step. Lower forms may exist. The periodic cell is 12.58 by 12.58 Å at 120°, with about 10 Å of vacuum along z. For this record each method relaxed all but the 35 held atoms again, in that same cell, by our quasi-Newton optimiser on VASP's forces, to 0.015 eV/Å unless a doubt says otherwise.", "dft": "Plane-wave PAW DFT in VASP 6.6.1, with a cutoff of 520 eV, the Γ point alone, Gaussian smearing of 0.01 eV, a dipole correction, and no spin unless a note says so. A value is r²SCAN+rVV10's unless it names another method.", "vibrations": "Each method's force constants are from central differences of its forces, at ±0.03 Å, or ±0.015 Å for an H on C, N, O, F or another H. Only the atoms whose positions are listed move: the added and the reacting groups, some other groups whose bond to H the step stretches, shortens or turns, and some of the atoms that hold them. The others are held in place, and atoms that a translation of the slab relates share their constants.", "bands": "A band gathers nearby modes with one assignment, and gives their summed intensity and their mean wavenumber, weighted by the intensities of r²SCAN+rVV10's modes. Another method's modes, and those with every moving H replaced by D, are matched by overlap, and left out where that is poor. Modes under 300 cm⁻¹ aren't given, nor the slab's own, nor most that are dark because like groups move out of phase. A band's coupling is the kinetic energy that the held neighbours would have as free masses, as a share of its own. It's stated from 4%, where the band is less sure, and the band is left out from 8%, or from 30% for a ligand's own motion. Some that are given still lie among the slab's own phonons, and would mix with them.", "assignments": "Our code makes the assignments, by each bond's share of the potential energy and the bends' kinetic energies. Shares are rough for bends, and for bonds in a ring or a bridge, so a name with a share under half is unsure too. “On” lists a group's bonded neighbours, and a dash says nothing of a bond's order. Symmetric and antisymmetric compare a bridge's bonds to like atoms, and otherwise the like bonds of the atom that is named first. A skeletal bend changes the directions of the named atom's bonds to heavy atoms. Its share is scaled down above 1100 cm⁻¹, where such motion is mostly recoil. A group is called hydrogen-bonded if its H points towards a C, N, O or F within 2.2 Å, and weakly so within 2.6 Å. Those limits are 2.3 and 2.9 Å for a heavier chalcogen or halogen, and 1.8 and 2.05 Å for a hydride. A force constant is the Cartesian one between the bond's two atoms, along the bond, and not a valence one.", "intensities": "An intensity is the usual double-harmonic one, per mole of cells, for only the named directions of the field. The normal one is from the slope of the whole cell's dipole, so it includes the slab's screening, and is that for a field in the vacuum. That slope is found from the forces in fields of ±0.1 V/Å in PBEsol, and otherwise from the displacements. The in-plane one sums both directions, from PBEsol's Born charges by perturbation theory, with no dipole correction. These are rough on so few k-points, and what their sum misses zero by is taken off the slab's own heavy atoms. ", "anharmonicity": "“With anharmonicity” is an estimate for stretches of H, which takes each bond as a Morse oscillator whose exponent is from DFT's forces at ±0.06 Å, with one exponent for all of a carbon's H. It's rough for hydrogen-bonded groups."}, "known_errors": ["Against 27 measured bands of groups on oxides and nitrides, mostly as powders or films, r²SCAN+rVV10's wavenumbers (with anharmonicity for stretches of H, and otherwise harmonic) are a median 1.5% off, or 27 cm⁻¹, with 11 too high. 25 are within 6%, and the worst is 9% off. Of 24 differences of 20 cm⁻¹ or more between like bands, 19 have the right sign, and their median error is 60%. 2 more measured bands couldn't be matched with a calculated one. 1 hadn't finished, and couldn't turn the verdict. That missed our marks, which were a median of 2.5%, nine in ten within 6%, four signs in five, and differences to 50%.", "Intensities weren't checked on surfaces. In 21 measured bands of 8 small gases, r²SCAN+rVV10's are a median 18% off, and lie between 0.7 and 1.6 times the measured ones, which are themselves unsure by 10 to 20%.", "The former's intensities of over 10 km/mol changed by a median of under 1% (at most 87%).", "The former's intensities of over 10 km/mol changed by a median 3% (at most 25%).", "Wavenumbers are unscaled, and are for this one structure at rest, with its periodic images moving in phase. Overtones, Fermi resonances, line widths, temperature, other conformers and sites, and coupling to groups that are held are all left out."], "before_the_step": {"moving_atoms": "H₅O₅", "modes_given": "12 of 30", "bands": [{"assignment": "O–H stretch of OH on two Al", "at": "O121 O122", "modes": 2, "harmonic_per_cm": {"r²SCAN+rVV10": 3865, "rev-vdW-DF2": 3732, "PBEsol": 3757}, "with_anharmonicity_per_cm": 3678, "harmonic_with_D_per_cm": 2813, "bond_Å": {"r²SCAN+rVV10": 0.957, "rev-vdW-DF2": 0.968, "PBEsol": 0.968}, "force_constant_eV_per_Å2": 51.1}, {"assignment": "O–H stretch of OH on two Al", "at": "O114", "modes": 1, "harmonic_per_cm": {"r²SCAN+rVV10": 3806, "rev-vdW-DF2": 3672, "PBEsol": 3674}, "with_anharmonicity_per_cm": 3619, "harmonic_with_D_per_cm": 2769, "bond_Å": {"r²SCAN+rVV10": 0.961, "rev-vdW-DF2": 0.972, "PBEsol": 0.973}, "force_constant_eV_per_Å2": 49.2}, {"assignment": "O–H stretch of hydrogen-bonded OH on two Al", "at": "O128 O133", "modes": 2, "harmonic_per_cm": {"r²SCAN+rVV10": 3583, "rev-vdW-DF2": 3428, "PBEsol": 3402}, "with_anharmonicity_per_cm": 3374, "harmonic_with_D_per_cm": 2608, "normal_intensity_km_per_mol": {"r²SCAN+rVV10": 0.5, "rev-vdW-DF2": 0.4, "PBEsol": 0.4}, "bond_Å": {"r²SCAN+rVV10": 0.973, "rev-vdW-DF2": 0.986, "PBEsol": 0.989}, "force_constant_eV_per_Å2": 43.7, "hydrogen_bond": "2.08 Å from H to O"}, {"assignment": "bend of OH on two Al", "at": "O114 O128 O133", "modes": 5, "harmonic_per_cm": {"r²SCAN+rVV10": 932, "rev-vdW-DF2": 917, "PBEsol": 910}, "range_per_cm": [901, 963], "harmonic_with_D_per_cm": 699}, {"assignment": "bend of OH on two Al", "at": "O121 O122", "coupling_percent": 6, "modes": 2, "harmonic_per_cm": {"r²SCAN+rVV10": 789, "rev-vdW-DF2": 773, "PBEsol": 761}, "range_per_cm": [776, 804], "harmonic_with_D_per_cm": 626}], "strongest_left_out_for_their_coupling": ["Al–O stretch of OH on two Al", "bend of OH on two Al", "symmetric Al–O stretch of OH on two Al", "skeletal bend at OH on two Al"], "positions_Å": "O114 1.55 6.67 11.35; O121 0.62 4.21 11.31; O122 -0.28 8.88 11.31; O128 3.17 4.65 11.37; O133 -1.32 6.21 11.37; H135 1.95 6.38 12.18; H141 0.79 4.47 12.22; H142 -0.11 9.14 12.22; H149 -0.57 6.82 11.39; H151 3.92 5.27 11.39"}, "after_the_step": {"moving_atoms": "Al₄RuC₇H₁₃O₅", "modes_given": "54 of 90", "bands": [{"assignment": "O–H stretch of OH on two Al", "at": "O122", "modes": 1, "harmonic_per_cm": {"r²SCAN+rVV10": 3807, "rev-vdW-DF2": 3675, "PBEsol": 3698}, "with_anharmonicity_per_cm": 3620, "harmonic_with_D_per_cm": 2770, "bond_Å": {"r²SCAN+rVV10": 0.961, "rev-vdW-DF2": 0.972, "PBEsol": 0.972}, "force_constant_eV_per_Å2": 49.3}, {"assignment": "O–H stretch of hydrogen-bonded OH on two Al", "at": "O133", "modes": 1, "harmonic_per_cm": {"r²SCAN+rVV10": 3751, "rev-vdW-DF2": 3603, "PBEsol": 3557}, "with_anharmonicity_per_cm": 3544, "harmonic_with_D_per_cm": 2729, "normal_intensity_km_per_mol": {"r²SCAN+rVV10": 0.0, "rev-vdW-DF2": 0.1, "PBEsol": 0.4}, "bond_Å": {"r²SCAN+rVV10": 0.962, "rev-vdW-DF2": 0.973, "PBEsol": 0.977}, "force_constant_eV_per_Å2": 47.5, "hydrogen_bond": "1.96 Å from H to O"}, {"assignment": "O–H stretch of hydrogen-bonded OH on two Al and Ru", "at": "O114", "modes": 1, "harmonic_per_cm": {"r²SCAN+rVV10": 3634, "rev-vdW-DF2": 3475, "PBEsol": 3438}, "with_anharmonicity_per_cm": 3421, "harmonic_with_D_per_cm": 2646, "bond_Å": {"r²SCAN+rVV10": 0.968, "rev-vdW-DF2": 0.98, "PBEsol": 0.984}, "force_constant_eV_per_Å2": 45.1, "hydrogen_bond": "1.94 Å from H to O"}, {"assignment": "O–H stretch of hydrogen-bonded OH on two Al and Ru", "at": "O128", "modes": 1, "harmonic_per_cm": {"r²SCAN+rVV10": 3508, "rev-vdW-DF2": 3345, "PBEsol": 3316}, "with_anharmonicity_per_cm": 3292, "harmonic_with_D_per_cm": 2554, "bond_Å": {"r²SCAN+rVV10": 0.978, "rev-vdW-DF2": 0.991, "PBEsol": 0.994}, "force_constant_eV_per_Å2": 41.9, "hydrogen_bond": "2.03 Å from H to O"}, {"assignment": "C–H stretch of CH on two C and Ru", "at": "C172 C176 C177 C178", "modes": 4, "harmonic_per_cm": {"r²SCAN+rVV10": 3185, "rev-vdW-DF2": 3100, "PBEsol": 3116}, "range_per_cm": [3168, 3205], "with_anharmonicity_per_cm": 3055, "harmonic_with_D_per_cm": 2360, "normal_intensity_km_per_mol": {"r²SCAN+rVV10": 3.5, "rev-vdW-DF2": 3.5, "PBEsol": 3.2}, "in_plane_intensity_km_per_mol": {"PBEsol": 61}, "bond_Å": {"r²SCAN+rVV10": 1.083, "rev-vdW-DF2": 1.091, "PBEsol": 1.093}, "force_constant_eV_per_Å2": 33.1}, {"assignment": "antisymmetric C–H stretch of CH₃ on C", "at": "C175", "modes": 2, "harmonic_per_cm": {"r²SCAN+rVV10": 3084, "rev-vdW-DF2": 3001, "PBEsol": 3019}, "range_per_cm": [3079, 3093], "by_field_per_cm": {"normal": 3091, "in_plane": 3080}, "with_anharmonicity_per_cm": 2954, "harmonic_with_D_per_cm": 2283, "normal_intensity_km_per_mol": {"r²SCAN+rVV10": 12, "rev-vdW-DF2": 11, "PBEsol": 7.7}, "in_plane_intensity_km_per_mol": {"PBEsol": 28}, "bond_Å": {"r²SCAN+rVV10": 1.094, "rev-vdW-DF2": 1.102, "PBEsol": 1.104}, "force_constant_eV_per_Å2": 29.6}, {"assignment": "symmetric C–H stretch of CH₃ on C", "at": "C175", "share_percent": 60, "mixed_with": "antisymmetric C–H stretch of CH₂ on two C (40%)", "modes": 1, "harmonic_per_cm": {"r²SCAN+rVV10": 3006, "rev-vdW-DF2": 2931, "PBEsol": 2944}, "with_anharmonicity_per_cm": 2875, "normal_intensity_km_per_mol": {"r²SCAN+rVV10": 6.5, "rev-vdW-DF2": 0.0, "PBEsol": 13}, "in_plane_intensity_km_per_mol": {"PBEsol": 4.1}, "bond_Å": {"r²SCAN+rVV10": 1.094, "rev-vdW-DF2": 1.103, "PBEsol": 1.104}, "force_constant_eV_per_Å2": 29.5}, {"assignment": "antisymmetric C–H stretch of CH₂ on two C", "at": "C174", "share_percent": 59, "mixed_with": "symmetric C–H stretch of CH₃ on C (41%)", "modes": 1, "harmonic_per_cm": {"r²SCAN+rVV10": 3004, "rev-vdW-DF2": 2918, "PBEsol": 2938}, "with_anharmonicity_per_cm": 2871, "normal_intensity_km_per_mol": {"r²SCAN+rVV10": 11, "rev-vdW-DF2": 19, "PBEsol": 1.1}, "in_plane_intensity_km_per_mol": {"PBEsol": 27}, "bond_Å": {"r²SCAN+rVV10": 1.099, "rev-vdW-DF2": 1.108, "PBEsol": 1.109}, "force_constant_eV_per_Å2": 28.0}, {"assignment": "symmetric C–H stretch of CH₂ on two C", "at": "C174", "modes": 1, "harmonic_per_cm": {"r²SCAN+rVV10": 2977, "rev-vdW-DF2": 2897, "PBEsol": 2916}, "with_anharmonicity_per_cm": 2842, "harmonic_with_D_per_cm": 2167, "normal_intensity_km_per_mol": {"r²SCAN+rVV10": 4.6, "rev-vdW-DF2": 2.3, "PBEsol": 2.2}, "in_plane_intensity_km_per_mol": {"PBEsol": 47}, "bond_Å": {"r²SCAN+rVV10": 1.099, "rev-vdW-DF2": 1.108, "PBEsol": 1.109}, "force_constant_eV_per_Å2": 28.0}, {"assignment": "antisymmetric deformation of CH₃ on C", "at": "C175", "modes": 2, "harmonic_per_cm": {"r²SCAN+rVV10": 1499, "rev-vdW-DF2": 1454, "PBEsol": 1428}, "range_per_cm": [1493, 1502], "by_field_per_cm": {"normal": 1493, "in_plane": 1502}, "harmonic_with_D_per_cm": 1079, "normal_intensity_km_per_mol": {"r²SCAN+rVV10": 8.4, "rev-vdW-DF2": 7.6, "PBEsol": 9.4}, "in_plane_intensity_km_per_mol": {"PBEsol": 4.4}}, {"assignment": "C–C stretch of CH on two C and Ru", "at": "C172 C176", "share_percent": 31, "mixed_with": "bend of CH on two C and Ru (26%); C–C stretch of CH₂ on two C (18%)", "modes": 1, "harmonic_per_cm": {"r²SCAN+rVV10": 1472, "rev-vdW-DF2": 1435}, "harmonic_with_D_per_cm": 1439, "normal_intensity_km_per_mol": {"r²SCAN+rVV10": 0.0, "rev-vdW-DF2": 0.0}, "bond_Å": {"r²SCAN+rVV10": 1.439, "rev-vdW-DF2": 1.445, "PBEsol": 1.442}, "force_constant_eV_per_Å2": 26.4}, {"assignment": "scissor of CH₂ on two C", "at": "C174", "share_percent": 79, "modes": 1, "harmonic_per_cm": {"r²SCAN+rVV10": 1455, "rev-vdW-DF2": 1414, "PBEsol": 1393}, "normal_intensity_km_per_mol": {"r²SCAN+rVV10": 0.0, "rev-vdW-DF2": 0.0, "PBEsol": 0.0}, "in_plane_intensity_km_per_mol": {"PBEsol": 4.3}}, {"assignment": "C–C stretch of CH on two C and Ru", "at": "C172 C176 C177 C178", "share_percent": 44, "mixed_with": "bend of CH on two C and Ru (20%)", "modes": 2, "harmonic_per_cm": {"r²SCAN+rVV10": 1387, "rev-vdW-DF2": 1355, "PBEsol": 1361}, "range_per_cm": [1371, 1403], "harmonic_with_D_per_cm": 1319, "normal_intensity_km_per_mol": {"r²SCAN+rVV10": 0.3, "rev-vdW-DF2": 0.3, "PBEsol": 0.1}, "in_plane_intensity_km_per_mol": {"PBEsol": 0.5}, "bond_Å": {"r²SCAN+rVV10": 1.438, "rev-vdW-DF2": 1.444, "PBEsol": 1.441}, "force_constant_eV_per_Å2": 26.8}, {"assignment": "bend of CH on two C and Ru", "at": "C178", "share_percent": 35, "mixed_with": "C–C stretch of CH on two C and Ru (29%); umbrella of CH₃ on C (26%)", "modes": 2, "harmonic_per_cm": {"r²SCAN+rVV10": 1386, "rev-vdW-DF2": 1352, "PBEsol": 1341}, "range_per_cm": [1381, 1390], "normal_intensity_km_per_mol": {"r²SCAN+rVV10": 0.4, "rev-vdW-DF2": 0.3, "PBEsol": 0.4}, "in_plane_intensity_km_per_mol": {"PBEsol": 15}}, {"assignment": "wag of CH₂ on two C", "at": "C174", "share_percent": 30, "mixed_with": "bend of CH on two C and Ru (20%); C–C stretch of CH on two C and Ru (20%)", "modes": 1, "harmonic_per_cm": {"r²SCAN+rVV10": 1329, "rev-vdW-DF2": 1296, "PBEsol": 1289}, "normal_intensity_km_per_mol": {"r²SCAN+rVV10": 3.5, "rev-vdW-DF2": 3.4, "PBEsol": 4.3}, "in_plane_intensity_km_per_mol": {"PBEsol": 7.9}}, {"assignment": "twist of CH₂ on two C", "at": "C174", "share_percent": 53, "mixed_with": "rock of CH₃ on C (26%)", "modes": 1, "harmonic_per_cm": {"r²SCAN+rVV10": 1276, "rev-vdW-DF2": 1238, "PBEsol": 1223}, "harmonic_with_D_per_cm": 978, "normal_intensity_km_per_mol": {"r²SCAN+rVV10": 0.1, "rev-vdW-DF2": 0.3, "PBEsol": 0.4}, "in_plane_intensity_km_per_mol": {"PBEsol": 2.2}}, {"assignment": "bend of CH on two C and Ru", "at": "C172 C176 C177 C178", "share_percent": 43, "mixed_with": "C–C stretch of CH on two C and Ru (22%)", "modes": 2, "harmonic_per_cm": {"r²SCAN+rVV10": 1215, "rev-vdW-DF2": 1185, "PBEsol": 1180}, "range_per_cm": [1205, 1234], "normal_intensity_km_per_mol": {"r²SCAN+rVV10": 2.8, "rev-vdW-DF2": 2.5, "PBEsol": 1.9}, "in_plane_intensity_km_per_mol": {"PBEsol": 4.4}}, {"assignment": "bend of OH on two Al and Ru", "at": "O114", "share_percent": 57, "mixed_with": "bend of OH on two Al (37%)", "modes": 1, "harmonic_per_cm": {"r²SCAN+rVV10": 1106, "rev-vdW-DF2": 1096, "PBEsol": 1094}, "harmonic_with_D_per_cm": 814}, {"assignment": "rock of CH₃ on C", "at": "C175", "share_percent": 35, "mixed_with": "C–C stretch of CH₃ on C (19%)", "modes": 2, "harmonic_per_cm": {"r²SCAN+rVV10": 1083, "rev-vdW-DF2": 1053, "PBEsol": 1049}, "range_per_cm": [1065, 1089], "harmonic_with_D_per_cm": 889, "normal_intensity_km_per_mol": {"r²SCAN+rVV10": 0.4, "rev-vdW-DF2": 0.2, "PBEsol": 1.3}, "in_plane_intensity_km_per_mol": {"PBEsol": 3.8}}, {"assignment": "bend of OH on two Al and Ru", "at": "O128", "modes": 1, "harmonic_per_cm": {"r²SCAN+rVV10": 1036, "rev-vdW-DF2": 1028, "PBEsol": 1022}, "harmonic_with_D_per_cm": 770}, {"assignment": "bend of CH on two C and Ru", "at": "C172 C176 C177 C178", "share_percent": 60, "mixed_with": "C–C stretch of CH on two C and Ru (27%)", "modes": 3, "harmonic_per_cm": {"r²SCAN+rVV10": 1030, "rev-vdW-DF2": 1003, "PBEsol": 999}, "range_per_cm": [1019, 1055], "by_field_per_cm": {"normal": 1042, "in_plane": 1028}, "normal_intensity_km_per_mol": {"r²SCAN+rVV10": 5.8, "rev-vdW-DF2": 19, "PBEsol": 1.0}, "in_plane_intensity_km_per_mol": {"PBEsol": 19}}, {"assignment": "C–C stretch of CH₃ on C", "at": "C175", "share_percent": 38, "mixed_with": "rock of CH₃ on C (21%)", "modes": 1, "harmonic_per_cm": {"r²SCAN+rVV10": 984, "rev-vdW-DF2": 959, "PBEsol": 957}, "harmonic_with_D_per_cm": 761, "normal_intensity_km_per_mol": {"r²SCAN+rVV10": 0.0, "rev-vdW-DF2": 0.0, "PBEsol": 0.0}, "in_plane_intensity_km_per_mol": {"PBEsol": 1.3}, "bond_Å": {"r²SCAN+rVV10": 1.524, "rev-vdW-DF2": 1.529, "PBEsol": 1.521}, "force_constant_eV_per_Å2": 18.4}, {"assignment": "bend of CH on two C and Ru", "at": "C177 C178", "share_percent": 51, "modes": 2, "harmonic_per_cm": {"r²SCAN+rVV10": 894, "rev-vdW-DF2": 869, "PBEsol": 871}, "range_per_cm": [871, 902], "by_field_per_cm": {"normal": 889, "in_plane": 897}}, {"assignment": "bend of OH on two Al and Ru", "at": "O114 O128", "share_percent": 66, "modes": 2, "harmonic_per_cm": {"r²SCAN+rVV10": 891, "rev-vdW-DF2": 861, "PBEsol": 851}, "range_per_cm": [890, 900], "by_field_per_cm": {"normal": 896, "in_plane": 890}}, {"assignment": "bend of OH on two Al", "at": "O122", "coupling_percent": 7, "modes": 1, "harmonic_per_cm": {"r²SCAN+rVV10": 799, "rev-vdW-DF2": 782, "PBEsol": 772}}, {"assignment": "rock of CH₂ on two C", "at": "C174", "share_percent": 46, "mixed_with": "rock of CH₃ on C (31%)", "modes": 1, "harmonic_per_cm": {"r²SCAN+rVV10": 788, "rev-vdW-DF2": 766, "PBEsol": 755}}, {"assignment": "Al–O stretch of O on two Al and Ru", "at": "O121", "share_percent": 34, "mixed_with": "bend of CH on two C and Ru (32%)", "modes": 1, "harmonic_per_cm": {"r²SCAN+rVV10": 777, "rev-vdW-DF2": 753, "PBEsol": 748}, "bond_Å": {"r²SCAN+rVV10": 1.772, "rev-vdW-DF2": 1.784, "PBEsol": 1.785}, "force_constant_eV_per_Å2": 13.2}, {"assignment": "Al–O stretch of OH on two Al and Ru", "at": "O114 O128", "share_percent": 65, "coupling_percent": 6, "modes": 2, "harmonic_per_cm": {"r²SCAN+rVV10": 649, "rev-vdW-DF2": 634, "PBEsol": 637}, "range_per_cm": [634, 663], "by_field_per_cm": {"normal": 663, "in_plane": 647}, "harmonic_with_D_per_cm": 631, "bond_Å": {"r²SCAN+rVV10": 1.839, "rev-vdW-DF2": 1.85, "PBEsol": 1.85}, "force_constant_eV_per_Å2": 8.6}, {"assignment": "skeletal bend at C on three C and Ru", "at": "C173", "share_percent": 24, "mixed_with": "C–C stretch of CH₂ on two C (18%); rock of CH₃ on C (15%)", "modes": 1, "harmonic_per_cm": {"r²SCAN+rVV10": 629, "rev-vdW-DF2": 612, "PBEsol": 614}, "harmonic_with_D_per_cm": 562}, {"assignment": "Al–O stretch of OH on two Al", "at": "O133", "share_percent": 44, "mixed_with": "Al–O stretch of OH on two Al and Ru (21%)", "coupling_percent": 6, "modes": 1, "harmonic_per_cm": {"r²SCAN+rVV10": 626, "rev-vdW-DF2": 616, "PBEsol": 609}, "normal_intensity_km_per_mol": {"r²SCAN+rVV10": 0.0, "rev-vdW-DF2": 0.3, "PBEsol": 1.5}, "bond_Å": {"r²SCAN+rVV10": 1.826, "rev-vdW-DF2": 1.835, "PBEsol": 1.835}, "force_constant_eV_per_Å2": 9.8}, {"assignment": "bend of OH on two Al", "at": "O133", "share_percent": 40, "mixed_with": "bend of OH on two Al and Ru (29%)", "coupling_percent": 7, "modes": 1, "harmonic_per_cm": {"r²SCAN+rVV10": 595, "rev-vdW-DF2": 598, "PBEsol": 621}, "normal_intensity_km_per_mol": {"r²SCAN+rVV10": 0.3, "rev-vdW-DF2": 4.3, "PBEsol": 0.3}}, {"assignment": "skeletal bend at C on three C and Ru", "at": "C173", "share_percent": 31, "modes": 1, "harmonic_per_cm": {"r²SCAN+rVV10": 591, "rev-vdW-DF2": 572, "PBEsol": 577}}, {"assignment": "skeletal bend at CH on two C and Ru", "at": "C172 C176 C177", "share_percent": 53, "mixed_with": "antisymmetric Ru–C stretch of CH on two C and Ru (32%)", "modes": 1, "harmonic_per_cm": {"r²SCAN+rVV10": 578, "rev-vdW-DF2": 558, "PBEsol": 564}, "harmonic_with_D_per_cm": 511}, {"assignment": "Ru–C stretch of C on three C and Ru", "at": "C173", "share_percent": 33, "mixed_with": "antisymmetric Ru–C stretch of CH on two C and Ru (30%)", "modes": 1, "harmonic_per_cm": {"r²SCAN+rVV10": 448, "rev-vdW-DF2": 438, "PBEsol": 448}, "harmonic_with_D_per_cm": 421, "normal_intensity_km_per_mol": {"r²SCAN+rVV10": 0.1, "rev-vdW-DF2": 0.0, "PBEsol": 0.0}, "bond_Å": {"r²SCAN+rVV10": 2.104, "rev-vdW-DF2": 2.115, "PBEsol": 2.101}, "force_constant_eV_per_Å2": 8.7}, {"assignment": "symmetric Ru–C stretch of CH on two C and Ru", "at": "C176 C177 C178", "share_percent": 57, "coupling_percent": 8, "modes": 1, "harmonic_per_cm": {"r²SCAN+rVV10": 435, "rev-vdW-DF2": 426, "PBEsol": 437}, "harmonic_with_D_per_cm": 413, "bond_Å": {"r²SCAN+rVV10": 2.107, "rev-vdW-DF2": 2.114, "PBEsol": 2.095}, "force_constant_eV_per_Å2": 8.9}], "strongest_left_out_for_their_coupling": ["skeletal bend at Al on six O", "Al–O stretch of O on two Al and Ru", "Ru–O stretch of OH on two Al and Ru", "Ru–C stretch of CH on two C and Ru", "Al–O stretch of OH on two Al", "skeletal bend at Ru on five C and three O"], "positions_Å": "Al100 1.74 5.17 10.08; Al107 -0.87 4.69 10.52; Al109 3.57 3.13 10.46; Al110 2.73 7.79 10.46; O114 1.63 6.68 11.42; O121 0.67 4.32 11.30; O122 -0.27 8.81 11.36; O128 3.16 4.68 11.38; O133 -1.41 6.20 11.39; H135 0.84 7.23 11.54; H142 -0.16 9.23 12.22; H149 -0.81 6.94 11.51; H151 3.90 5.32 11.41; Ru155 1.62 5.05 12.97; C172 1.12 3.72 14.51; C173 2.45 4.25 14.73; C174 3.69 3.43 14.81; C175 4.97 4.21 14.52; C176 2.35 5.67 14.90; C177 0.97 6.03 14.72; C178 0.20 4.83 14.50; H179 0.87 2.68 14.37; H180 3.76 2.98 15.82; H181 3.60 2.58 14.12; H182 5.18 4.94 15.31; H183 4.85 4.77 13.58; H184 5.84 3.55 14.44; H185 3.16 6.35 15.12; H186 0.57 7.04 14.74; H187 -0.87 4.79 14.34"}, "difference_spectrum": {"about": "r²SCAN+rVV10's harmonic spectrum of the moving groups alone, after the step less before, for a field along the normal, with Gaussian lines 20 cm⁻¹ wide at half height. These are its largest peaks above 1150 cm⁻¹ that come from the bands given, each as the km/mol of one line of the same height. A band that only shifts makes a loss beside a gain, though one of the two can be too low or too weak to be listed. Gases aren't included. Nor are any groups that were held, whose intensities can change by as much or more, as an adsorbate screens or turns them.", "peaks": [{"per_cm": 3865, "mostly": "O–H stretch of OH on two Al"}, {"per_cm": 3802, "mostly": "O–H stretch of OH on two Al"}, {"per_cm": 3634, "mostly": "O–H stretch of hydrogen-bonded OH on two Al and Ru"}, {"per_cm": 3508, "mostly": "O–H stretch of hydrogen-bonded OH on two Al and Ru"}, {"per_cm": 3205, "gain": 2.8, "mostly": "C–H stretch of CH on two C and Ru"}, {"per_cm": 3093, "gain": 10, "mostly": "antisymmetric C–H stretch of CH₃ on C"}, {"per_cm": 3004, "gain": 17, "mostly": "antisymmetric C–H stretch of CH₂ on two C"}, {"per_cm": 2978, "gain": 4.7, "mostly": "symmetric C–H stretch of CH₂ on two C"}, {"per_cm": 1493, "mostly": "antisymmetric deformation of CH₃ on C"}, {"per_cm": 1329, "gain": 3.5, "mostly": "wag of CH₂ on two C"}, {"per_cm": 1234, "gain": 2.0, "mostly": "bend of CH on two C and Ru"}], "held_groups": "By PBEsol's forces in fields of ±0.1 V/Å, and with each bond as a local mode, the held bonds' stretches' summed normal intensity goes from 96 to 105 km/mol for 16 O–H."}, "run_times": ["r²SCAN+rVV10 relaxation in VASP, after a rough warm-up in PBEsol, 2 runs (154 to 170 atoms): 1,135 to 2,614 s each on 32 vCPUs (AMD EPYC).", "r²SCAN+rVV10 force constants and dipole derivatives by finite differences in VASP, after a rough warm-up in PBEsol, 12 runs (154 to 170 atoms): 2,465 to 12,083 s each on 32 vCPUs (AMD EPYC, Intel Xeon).", "rev-vdW-DF2 relaxation in VASP, after a rough warm-up in PBEsol, 2 runs (154 to 170 atoms): 1,733 to 2,428 s each on 16 vCPUs (AMD EPYC).", "rev-vdW-DF2 force constants and dipole derivatives by finite differences in VASP, after a rough warm-up in PBEsol, 8 runs (154 to 170 atoms): 1,138 to 8,818 s each on 16 vCPUs (AMD EPYC).", "PBEsol relaxation in VASP, after a rough warm-up in PBEsol, 2 runs (154 to 170 atoms): 1,087 to 1,498 s each on 16 vCPUs (AMD EPYC, Intel Xeon).", "PBEsol force constants and dipole derivatives by finite differences in VASP, after a rough warm-up in PBEsol, 8 runs (154 to 170 atoms): 1,126 to 7,354 s each on 16 vCPUs (AMD EPYC).", "PBEsol Born charges by perturbation theory in VASP, after a rough warm-up in PBEsol, 2 runs (154 to 170 atoms): 4,507 to 4,850 s each on 16 vCPUs (AMD EPYC, Intel Xeon).", "PBEsol forces in two fields along the normal in VASP, after a rough warm-up in PBEsol, 2 runs (154 to 170 atoms): 464 to 605 s each on 16 vCPUs (AMD EPYC, Intel Xeon)."]}